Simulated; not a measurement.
{"about": "The threshold displacement energy is the least kinetic energy that one atom of a crystal has to be given for a defect to be left behind. It decides which ions and electrons damage the crystal in plasma etching, ion implantation and electron microscopy, and it depends strongly on the direction of the kick.", "case": "Si, bonded to 4 C, in SiC (4H structure), kicked in one direction (random direction 4, along [0 1 −1 0.21], 68° from pointing at a bonded neighbour)", "series": ["Displacing Si, bonded to 4 C, in SiC (4H structure), as the kick's direction (indexed in hexagonal axes) changes", "Displacing an atom A, bonded to 4 X, in crystals AX of the 4H structure, with the kick's direction fixed (random direction 4, along [0 1 −1 0.21], 68° from pointing at a bonded neighbour), as the crystal changes"], "method": "Born–Oppenheimer molecular dynamics in r²SCAN, in VASP (plane waves to 400 eV, the PAW files Si_GW, C_GW_new, the Γ point alone, no spin, and Gaussian smearing of 0.1 eV), in a cell of 192 atoms at the lattice constants of r²SCAN. One atom of the relaxed crystal is given the kick, and our own velocity Verlet integrator moves the atoms on VASP's forces. Friction on the half of the atoms that lie farthest from the kick stands in for the rest of the crystal. A trajectory ends once every atom is back on a site of its own element, though not necessarily its first one, or once the damage has stopped changing. What is left is then relaxed, and counts as damage if an atom is still out of place and the cell lies over 0.5 eV above the perfect one. The kick is raised in strides of 20%, or more while no atom gets far, and the first stride that leaves damage is halved. Where an atom first went over 1.8 bonds and came back, at under two thirds of the threshold, the kicks 9.5% on either side are tried too. Of this element's two sites, the struck one is that with an atom of the other element 3.15 Å away along c.", "limits": "The nuclei are classical and start at rest, with no thermal or zero-point motion, which would blur the threshold. The electrons stay in their lowest state without spin, so excited states and doping play no part. The cell as a whole is neutral, though a vacancy and an interstitial in it can take opposite charges. Damage counts as lasting if it's still there at the end, however small the barrier to its healing, so much of it may not survive at room temperature. A stronger kick doesn't always leave more damage, and a narrow window of damage can be missed between the kicks that were tried, or below them.", "tests_of_the_method": "The cell's size, the friction and the rules for ending a trajectory were tested without DFT, on 180 thresholds in eight classical models of Si, diamond, SiC, GaN, CdTe, quartz and MgO, against longer runs in cells of about 4,000 atoms with no friction, and with the damage relaxed in both. Of the thresholds for any damage, 60% were the same and 86% within 20%, but 8% differed by over a factor of 1.5, and those for a vacancy and an interstitial did about as well. In the same models a search in steps of 9.5% found a lower window of damage in a tenth of the cases, a median 30% lower. The PAW files' errors at short range are from two free atoms' energy in r²SCAN, in VASP at 400 eV, less that with all electrons, in PySCF. Of 24 relaxed vacancy–interstitial pairs that were drawn at random (in Al2O3, AlN, GaAs, Ge, MgO, Si3N4, SiC, SiGe, SiO2), and run for 0.5 ps at about 250 K, 24 lasted. ", "lab_check": "In tetrahedral semiconductors this method passed its check against measurements. It sets r²SCAN's least threshold for a vacancy and an interstitial, over 10 to 16 directions, against one study's least threshold for each atom, as measured by irradiation with electrons: Si in Si, 10.4 against 12.9 eV (−19%, Loferski and Rappaport, Phys. Rev. 111, 432 (1958)); Ge in Ge, 9.52 against 14.5 eV (−34%, Loferski and Rappaport, Phys. Rev. 111, 432 (1958)); C in diamond, 31.1 against 35 eV (−11%, Phys. Rev. B 14, 3690 (1976)); C in SiC (3C), 18 against 21 eV (−14%, Limoge, C. R. Physique 9, 370 (2008)); As in GaAs, 10.4 against 10 eV (+4%, Barry et al., IEEE Trans. Nucl. Sci. 37, 1726 (1990)); P in InP, 10.4 against 8 eV (+30%, Massarani and Bourgoin, Phys. Rev. B 34, 2470 (1986)); Ga in GaN, 23.7 against 19 eV (+25%, IEEE Trans. Nucl. Sci. (2002)). The median error is 19%, against a pass mark of 25%. Of the 13 pairs whose measured values differ by a factor of 1.5 or more, 11 are in the right order, against a mark of 80%, and the error in their log ratios is 32% of those ratios' size, against a mark of 50%. Our rule for an empty site was changed after InP's first results had been seen. That is 7 of the 14 atoms that were planned, and the rest were left out for their cost and their little use in chips. Indium in InP wasn't among them, as its two measurements disagree (3 to 4 eV, and 6.7), but our 10.4 eV is at least 55% over both, and with 6.7 the pairs' order would just miss its mark. Our damage may be among any element and has to last only a picosecond or less, whereas a measurement is put down to one element, and sees only defects that last far longer.", "crystal_in_r²SCAN": {"name": "SiC (4H structure)", "axes_in_which_directions_are_indexed_Å": {"a": [3.077, 0.0, 0.0], "b": [-1.539, 2.665, 0.0], "c": [0.0, 0.0, 10.075]}, "volume_per_atom_Å³": 10.33, "masses_Da": {"Si": 28.08, "C": 12.01}, "shortest_distance_between_the_supercell's_images_Å": 13.7, "the_struck_atom's_bonds_Å": {"C": [1.88, 1.88, 1.88, 1.89]}, "the_struck_atom's_Bader_charge": 2.74, "mean_Bader_charges": {"Si": 2.74, "C": -2.74}}, "direction": {"name": "random direction 4, along [0 1 −1 0.21], 68° from pointing at a bonded neighbour", "unit_vector": [-0.002, 0.928, 0.373], "atoms_near_its_line": [{"element": "C", "ahead_Å": 0.59, "aside_Å": 1.79}, {"element": "C", "ahead_Å": 0.59, "aside_Å": 1.79}, {"element": "C", "ahead_Å": 0.7, "aside_Å": 1.75}, {"element": "Si", "ahead_Å": 2.47, "aside_Å": 1.84}, {"element": "Si", "ahead_Å": 2.48, "aside_Å": 1.83}, {"element": "Si", "ahead_Å": 2.59, "aside_Å": 1.68}, {"element": "C", "ahead_Å": 3.17, "aside_Å": 1.72}, {"element": "C", "ahead_Å": 3.18, "aside_Å": 1.71}]}, "threshold_displacement_energy_in_r²SCAN": {"for_any_lasting_damage": {"eV": 23.7, "between_eV": [22.6, 24.8]}, "for_a_vacancy_and_an_interstitial": {"eV": 23.7, "between_eV": [22.6, 24.8]}, "about": "Each is the middle of the two kicks that it lies between. The second needs an empty site: one that is left over when as many sites as possible are each given an atom of their own, within 0.8 of their shortest bond, or 0.65 for an atom of another element that has a nearer site. The second is usually sought up to three times the first, or 153 eV. The first also counts switched bonds and swapped atoms, if they cost over 0.5 eV. Either counts damage among any of the crystal's elements, and not only the struck one."}, "kicks_tried_in_r²SCAN": [{"kick_eV": 11.9, "outcome": "no damage: the crystal healed", "farthest_move_of_the_struck_atom_Å": 1.69, "most_kinetic_energy_of_another_atom_eV": 3.1, "fs": 118, "steps": 51, "drift_in_energy_as_percent_of_the_kick": 0.4}, {"kick_eV": 14.3, "outcome": "no damage: the crystal healed", "farthest_move_of_the_struck_atom_Å": 1.9, "most_kinetic_energy_of_another_atom_eV": 4.0, "fs": 149, "steps": 70, "drift_in_energy_as_percent_of_the_kick": -0.1}, {"kick_eV": 17.2, "outcome": "no damage: the crystal healed", "farthest_move_of_the_struck_atom_Å": 2.15, "most_kinetic_energy_of_another_atom_eV": 5.2, "fs": 155, "steps": 78, "drift_in_energy_as_percent_of_the_kick": 0.3}, {"kick_eV": 20.6, "outcome": "no damage: the crystal healed", "farthest_move_of_the_struck_atom_Å": 2.47, "most_kinetic_energy_of_another_atom_eV": 7.1, "fs": 162, "steps": 96, "drift_in_energy_as_percent_of_the_kick": -0.2}, {"kick_eV": 22.6, "outcome": "no damage: the crystal healed", "farthest_move_of_the_struck_atom_Å": 2.71, "most_kinetic_energy_of_another_atom_eV": 8.6, "fs": 172, "steps": 106, "drift_in_energy_as_percent_of_the_kick": -0.1}, {"kick_eV": 24.8, "outcome": "damage (empty sites: 1 Si; atoms between sites or sharing one: 1 Si)", "farthest_move_of_the_struck_atom_Å": 3.88, "most_kinetic_energy_of_another_atom_eV": 1.7, "stored_energy_eV": 14.27, "fs": 360, "steps": 129, "drift_in_energy_as_percent_of_the_kick": 0.1}], "course_of_the_weakest_damaging_kick_in_r²SCAN": {"kick_eV": 24.8, "columns": ["fs", "the struck atom's distance from its site, Å", "its kinetic energy, eV", "the cell's potential energy, eV"], "rows": [[3.45, 0.44, 23.01, 1.79], [5.18, 0.66, 21.48, 3.27], [7.87, 0.98, 19.08, 5.51], [11.68, 1.39, 15.09, 9.05], [17.04, 1.87, 8.9, 13.21], [25.5, 2.4, 3.54, 15.3], [38.89, 2.86, 0.75, 19.46], [54.76, 3.08, 0.07, 21.43], [84.01, 3.04, 0.02, 18.94], [123.0, 3.48, 0.55, 18.91], [184.73, 3.86, 0.03, 17.65], [275.7, 3.66, 0.02, 16.62]], "highest_potential_energy": {"eV": 21.67, "as_percent_of_the_kick": 87, "fs": 48.3, "the_struck_atom's_distance_from_its_site_Å": 3.02}, "most_kinetic_energy_of_another_atom": {"element": "Si", "eV": 1.67, "fs": 23.9}, "closest_approaches_Å": {"C–C": 2.64, "C–Si": 1.62, "Si–Si": 1.96}, "error_of_the_PAW_files_for_two_free_atoms_that_close_as_percent_of_the_kick": "No two atoms came within the range that was tested."}, "what_it_leaves_in_r²SCAN": {"kick_eV": 24.8, "the_struck_atom_ends": "between sites, 3.7 Å from its start", "empty_sites": [{"element": "Si", "from_the_struck_atom's_site_Å": 0.0}], "atoms_out_of_place": 1, "those_atoms": [{"atom": "the struck Si (number 0)", "moved_Å": 3.69, "nearest_site": "C", "from_that_site_Å": 1.85, "from_the_nearest_empty_site_or_its_periodic_image_Å": 3.69, "neighbours_Å": [["C", 1.81], ["C", 1.81], ["C", 1.81], ["C", 1.87], ["Si", 2.39], ["Si", 2.4], ["Si", 2.4], ["Si", 2.41]]}], "atoms_that_took_a_like_atom's_site": 0, "stored_energy_eV": 14.27, "stored_as_percent_of_the_kick": 58}, "energies_by_method": {"about": "Single points in VASP, without spin, on the r²SCAN structures from the kick of 24.8 eV, each less the perfect cell's energy in the same method. They show how far the methods agree on the energies behind the threshold, and aren't thresholds themselves.", "potential_energy_of_its_highest_frame": {"r²SCAN": {"eV": 21.67}, "PBEsol": {"eV": 20.3, "percent_over_r²SCAN": -6.3}, "RPBE": {"eV": 20.69, "percent_over_r²SCAN": -4.5}, "HSE06": {"eV": 21.94, "percent_over_r²SCAN": 1.3}, "with_other_settings": {"r²SCAN on four k-points": {"eV": 21.65, "percent_over_r²SCAN": -0.1}, "r²SCAN at 900 eV, with the PAW files Si_GW, C_h_GW": {"eV": 21.7, "percent_over_r²SCAN": 0.1}}, "the_methods_agree_on_its_sign": true}, "energy_stored_in_the_relaxed_damage": {"r²SCAN": {"eV": 14.27}, "PBEsol": {"eV": 13.67, "percent_over_r²SCAN": -4.2}, "RPBE": {"eV": 13.93, "percent_over_r²SCAN": -2.4}, "HSE06": {"eV": 14.52, "percent_over_r²SCAN": 1.7}, "with_other_settings": {"r²SCAN on four k-points": {"eV": 14.25, "percent_over_r²SCAN": -0.2}, "r²SCAN at 900 eV, with the PAW files Si_GW, C_h_GW": {"eV": 14.29, "percent_over_r²SCAN": 0.1}}, "the_methods_agree_on_its_sign": true}, "spin": "In r²SCAN, a start from parallel moments on the atoms around the damage finds no lower state with spin."}, "projectiles_from_r²SCAN's_threshold_for_any_damage": {"about": "The least energy with which each could hand a free atom of this element 23.7 eV, in one head-on collision. These aren't a real ion's thresholds: it loses energy on its way in and pushes on several atoms at once, but in a compound can hand on more by way of another element's atom.", "ions_eV": {"H": 177.0, "He": 54.3, "B": 29.5, "F": 24.6, "Ar": 24.4, "As": 29.9, "Xe": 40.8}, "electron_keV": 245.0}, "repeats": [{"method": "RPBE in place of r²SCAN, at its own lattice constants", "about": "Its search began at the main one's two deciding kicks, and has the same steps of 9.5%, so a smaller change may not show. Even two runs of one kick with the same settings can end differently, as tiny differences grow, so a change needn't come from what was altered.", "threshold_for_any_lasting_damage_eV": 28.4, "percent_over_the_main_one": 20, "kicks_that_left_no_damage_eV": [22.6, 24.8, 27.1], "kicks_that_left_damage_eV": [29.7]}], "structures": {"about": "Lengths are in Å, positions are Cartesian, and atoms are counted from 0.", "primitive_cell": {"symbols": ["Si", "Si", "Si", "Si", "C", "C", "C", "C"], "cell": [[3.0771, 0.0, 0.0], [-1.5386, 2.6649, 0.0], [0.0, 0.0, 10.075]], "positions": [[1.5386, 2.6649, 10.0748], [0.0, 0.0, 5.0373], [0.0, 1.7766, 2.519], [1.5386, 0.8883, 7.5565], [0.0, 0.0, 1.8881], [0.0, 0.0, 6.9256], [0.0, 1.7766, 4.4136], [1.5386, 0.8883, 9.4511]]}, "struck_atom_of_the_primitive_cell": 0, "supercell_in_primitive_vectors": [[-3, 0, 1], [3, 0, 1], [5, 4, 0]], "struck_atom_of_the_supercell": {"number": 0, "starts_at": [-4.616, 2.665, 20.15]}, "supercell_after_the_kick_of_24.8_eV": {"symbols": ["Si", "Si", "Si", "Si", "C", "C", "C", "C", "Si", "Si", "Si", "Si", "C", "C", "C", "C", "Si", "Si", "Si", "Si", "C", "C", "C", "C", "Si", "Si", "Si", "Si", "C", "C", "C", "C", "Si", "Si", "Si", "Si", "C", "C", "C", "C", "Si", "Si", "Si", "Si", "C", "C", "C", "C", "Si", "Si", "Si", "Si", "C", "C", "C", "C", "Si", "Si", "Si", "Si", "C", "C", "C", "C", "Si", "Si", "Si", "Si", "C", "C", "C", "C", "Si", "Si", "Si", "Si", "C", "C", "C", "C", "Si", "Si", "Si", "Si", "C", "C", "C", "C", "Si", "Si", "Si", "Si", "C", "C", "C", "C", "Si", "Si", "Si", "Si", "C", "C", "C", "C", "Si", "Si", "Si", "Si", "C", "C", "C", "C", "Si", "Si", "Si", "Si", "C", "C", "C", "C", "Si", "Si", "Si", "Si", "C", "C", "C", "C", "Si", "Si", "Si", "Si", "C", "C", "C", "C", "Si", "Si", "Si", "Si", "C", "C", "C", "C", "Si", "Si", "Si", "Si", "C", "C", "C", "C", "Si", "Si", "Si", "Si", "C", "C", "C", "C", "Si", "Si", "Si", "Si", "C", "C", "C", "C", "Si", "Si", "Si", "Si", "C", "C", "C", "C", "Si", "Si", "Si", "Si", "C", "C", "C", "C", "Si", "Si", "Si", "Si", "C", "C", "C", "C"], "cell": [[-9.2314, 0.0, 10.075], [9.2314, 0.0, 10.075], [9.2314, 10.6595, 0.0]], "positions": [[-4.62, 6.15, 21.37], [-6.17, 0.01, 15.12], [-6.15, 1.78, 12.6], [-4.62, 0.88, 17.69], [-6.16, -0.02, 11.96], [-6.16, 0.0, 16.98], [-6.15, 1.77, 14.48], [-4.62, 0.71, 19.46], [-1.57, 2.66, 20.12], [-3.07, 0.01, 15.12], [-3.08, 1.78, 12.6], [-1.55, 0.89, 17.63], [-3.08, -0.02, 11.96], [-3.07, 0.0, 16.98], [-3.08, 1.77, 14.48], [-1.54, 0.88, 19.52], [-2.91, 5.2, 19.98], [-4.62, 2.66, 15.13], [-4.62, 4.44, 12.59], [-3.08, 3.52, 17.65], [-4.62, 2.66, 11.96], [-4.62, 2.66, 16.99], [-4.62, 4.44, 14.48], [-2.93, 3.58, 19.43], [1.57, 2.66, 10.05], [-0.01, 0.0, 5.04], [-0.02, 1.78, 2.52], [1.55, 0.89, 7.56], [-0.01, 0.01, 1.88], [0.0, 0.0, 6.93], [0.0, 1.78, 4.41], [1.54, 0.88, 9.45], [1.54, 2.67, 20.15], [0.01, 0.0, 15.12], [0.02, 1.78, 12.59], [1.53, 0.89, 17.63], [0.01, 0.01, 11.96], [0.0, 0.0, 17.0], [0.0, 1.78, 14.48], [1.53, 0.89, 19.53], [0.02, 5.31, 20.14], [-1.54, 2.65, 15.11], [-1.54, 4.43, 12.6], [-0.01, 3.54, 17.64], [-1.54, 2.66, 11.96], [-1.54, 2.65, 16.98], [-1.54, 4.44, 14.49], [0.03, 3.54, 19.54], [-1.51, 8.02, 20.15], [-3.08, 5.33, 15.11], [-3.08, 7.11, 12.59], [-1.53, 6.22, 17.61], [-3.07, 5.33, 11.96], [-3.08, 5.33, 17.0], [-3.08, 7.11, 14.49], [-1.49, 6.27, 19.52], [4.62, 2.67, 20.15], [3.07, 0.0, 15.11], [3.11, 1.77, 12.58], [4.62, 0.89, 17.63], [3.07, -0.01, 11.96], [3.08, 0.0, 17.0], [3.06, 1.76, 14.51], [4.62, 0.89, 19.53], [3.08, 5.33, 20.15], [1.54, 2.65, 15.12], [1.52, 4.4, 12.6], [3.08, 3.55, 17.64], [1.55, 2.67, 11.95], [1.53, 2.67, 17.01], [1.55, 4.44, 14.48], [3.08, 3.55, 19.53], [1.54, 7.99, 20.15], [0.0, 5.32, 15.12], [-0.03, 7.1, 12.6], [1.53, 6.22, 17.65], [0.02, 5.33, 11.96], [0.0, 5.32, 17.0], [0.0, 7.1, 14.5], [1.54, 6.21, 19.53], [0.02, 10.67, 20.14], [-1.54, 8.0, 15.11], [-1.55, 9.78, 12.59], [0.0, 8.89, 17.64], [-1.54, 7.99, 11.97], [-1.53, 8.0, 17.0], [-1.54, 9.76, 14.49], [0.0, 8.89, 19.53], [7.69, 2.67, 20.15], [6.16, 0.0, 15.11], [6.12, 1.77, 12.58], [7.7, 0.89, 17.63], [6.16, -0.01, 11.96], [6.16, 0.0, 17.0], [6.18, 1.76, 14.51], [7.7, 0.89, 19.53], [6.15, 5.33, 20.15], [4.62, 2.63, 15.1], [4.62, 4.22, 12.72], [6.16, 3.55, 17.64], [4.62, 2.61, 12.11], [4.62, 2.66, 17.0], [4.62, 4.46, 14.55], [6.15, 3.55, 19.53], [4.62, 8.01, 20.15], [3.07, 5.33, 15.15], [2.94, 7.17, 12.71], [4.62, 6.23, 17.65], [3.11, 5.37, 11.95], [3.07, 5.33, 17.02], [3.07, 7.12, 14.53], [4.62, 6.22, 19.53], [3.12, 10.69, 20.13], [1.51, 8.01, 15.15], [1.51, 9.8, 12.6], [3.08, 8.9, 17.66], [1.51, 8.02, 11.97], [1.53, 8.0, 17.02], [1.53, 9.77, 14.49], [3.05, 8.86, 19.54], [9.21, 5.31, 20.14], [7.69, 2.65, 15.12], [7.72, 4.4, 12.6], [9.25, 3.54, 17.64], [7.68, 2.67, 11.95], [7.7, 2.67, 17.01], [7.68, 4.44, 14.48], [9.21, 3.54, 19.54], [7.69, 7.99, 20.15], [6.16, 5.33, 15.15], [6.29, 7.17, 12.71], [7.7, 6.22, 17.65], [6.12, 5.37, 11.95], [6.16, 5.33, 17.02], [6.16, 7.12, 14.53], [7.7, 6.21, 19.53], [6.11, 10.69, 20.13], [4.62, 8.02, 15.15], [4.62, 9.81, 12.61], [6.16, 8.9, 17.66], [4.62, 7.91, 11.94], [4.62, 8.0, 17.02], [4.62, 9.76, 14.48], [6.18, 8.86, 19.54], [12.14, 5.2, 19.98], [10.77, 2.65, 15.11], [10.77, 4.43, 12.6], [12.31, 3.52, 17.65], [10.77, 2.66, 11.96], [10.77, 2.65, 16.98], [10.77, 4.44, 14.49], [12.16, 3.58, 19.43], [10.74, 8.02, 20.15], [9.23, 5.32, 15.12], [9.26, 7.1, 12.6], [10.76, 6.22, 17.61], [9.22, 5.33, 11.96], [9.23, 5.32, 17.0], [9.23, 7.1, 14.5], [10.73, 6.27, 19.52], [9.21, 10.67, 20.14], [7.72, 8.01, 15.15], [7.72, 9.8, 12.6], [9.23, 8.89, 17.64], [7.72, 8.02, 11.97], [7.7, 8.0, 17.02], [7.7, 9.77, 14.49], [9.23, 8.89, 19.53], [13.85, 8.14, 20.02], [12.31, 5.33, 15.11], [12.32, 7.11, 12.59], [13.85, 6.2, 17.57], [12.3, 5.33, 11.96], [12.31, 5.33, 17.0], [12.31, 7.11, 14.49], [13.85, 6.24, 19.56], [12.3, 10.69, 20.14], [10.77, 8.0, 15.11], [10.79, 9.78, 12.59], [12.29, 8.89, 17.61], [10.77, 7.99, 11.97], [10.77, 8.0, 17.0], [10.77, 9.76, 14.49], [12.28, 8.91, 19.51], [15.4, 10.69, 20.14], [13.85, 8.0, 15.1], [13.85, 9.78, 12.59], [15.4, 8.89, 17.61], [13.85, 7.99, 11.96], [13.85, 8.0, 17.02], [13.85, 9.77, 14.5], [15.41, 8.91, 19.51]]}}, "run_times": ["r²SCAN relaxation of the crystal's own cell in VASP (8 atoms): 116 s on 16 vCPUs (AMD EPYC).", "r²SCAN relaxation in VASP (192 atoms): 622 s on 32 vCPUs (AMD EPYC).", "a leg of a r²SCAN trajectory in VASP, 11 runs (192 atoms): 579 to 3,691 s each on 32 vCPUs (AMD EPYC, Intel Xeon).", "r²SCAN relaxation after a trajectory, in VASP (192 atoms): 451 s on 32 vCPUs (AMD EPYC).", "single points in VASP (r²SCAN, PBEsol, RPBE), 3 runs (192 atoms): 261 to 808 s each on 32 vCPUs (AMD EPYC, Intel Xeon).", "single point in VASP (r²SCAN), 7 runs (192 atoms): 299 to 500 s each on 32 vCPUs (AMD EPYC, Intel Xeon).", "single points in VASP (r²SCAN, HSE06), 3 runs (192 atoms): 1,003 to 1,263 s each on 32 vCPUs (AMD EPYC, Intel Xeon).", "r²SCAN single point in VASP, with Bader's charges by critic2 (192 atoms): 201 s on 32 vCPUs (AMD EPYC).", "RPBE relaxation of the crystal's own cell in VASP (8 atoms): 67 s on 16 vCPUs (AMD EPYC).", "RPBE relaxation in VASP (192 atoms): 249 s on 32 vCPUs (AMD EPYC).", "a leg of a RPBE trajectory in VASP, 5 runs (192 atoms): 1,372 to 3,668 s each on 32 vCPUs (AMD EPYC).", "RPBE relaxation after a trajectory, in VASP (192 atoms): 445 s on 32 vCPUs (Intel Xeon)."]}